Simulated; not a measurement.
{"formula": "Pr3WO6(BO3)", "space_group": "P6_3", "property": "vacancy", "of": {"defect": "O vacancy", "site": ["O", "6c", 0.2013, 0.7285, 0.6604], "charge": 0}, "method": {"name": "r²SCAN supercell, relaxed in a fixed cell", "program": "our DFT code", "known_error": "In 25 pure metals the vacancy's energy was 0.3 eV from the measured one on average and up to 1.1 eV off, and O's in twelve oxides 0.8 eV and up to 1.9; no alloy or metallic compound was checked, and of magnetic compounds only two oxides, whose O vacancies were 0.3 and 0.9 eV too high."}, "notes": ["It is in a supercell of 84 atoms that repeats every 10.4 Å.", "The 4f electrons of Pr are held in the core, so a vacancy's electrons or holes can't change their number here. If they do in the real crystal, the vacancy takes less energy.", "In the compound the chemical potential of O is at most its element's, and wherever it is lower, the vacancy costs less by as much.", "Only the neutral defect was calculated, though in a crystal with a gap a charged one may cost less.", "An element's sites are numbered in the order in which the structure lists them.", "The values leave out spin–orbit coupling.", "The remaining notes are on the crystal's structure and ground state.", "Pr is calculated as trivalent, with its 4f electrons held in the core, so their moment and levels are left out. Its PAW file is pslibrary's, regenerated with an added f projector that was set by agreement with VASP.", "Pr's filled 4f level can really lie above the anions' bands, and narrow the gap greatly.", "The gap in r²SCAN is usually too narrow, unless a real 4f level lies inside it.", "The ground state's values with spin–orbit coupling are our DFT code's without it, plus the changes that VASP finds in r²SCAN, since our DFT code can't add it with our PAW files that hold 4f electrons in the core."], "structure": {"cell": {"a": 8.774, "c": 5.578}, "sites": [["Pr", "6c", 0.0842, 0.3592, 0], ["W", "2b", "1/3", "2/3", 0.459], ["B", "2a", 0, 0, 0.3431], ["O", "6c", 0.0449, 0.1741, 0.3508], ["O", "6c", 0.1402, 0.6213, 0.2352], ["O", "6c", 0.2013, 0.7285, 0.6604]], "relaxed_in": "r²SCAN", "starting_structure": "a calculated one from the Materials Project"}, "values": {"formation_energy_with_its_atom_put_in_its_element_eV": 5.14, "the_same_with_no_atom_moved_eV": 5.83, "element_as": "O₂ molecules", "change_of_net_moment_without_4f_moments_muB": 0.0}, "ground_state": {"method": "r²SCAN", "program": "our DFT code", "energy_above_hull_meV_per_atom": 0, "magnetic_order_without_4f_moments": "none"}, "notes_on_the_results": {"notes": ["Of the sites that DFT relaxed, the cheapest is O3.", "Relaxing moves the nearest atom, W, by 0.01 Å inwards. The only distance that shortens by 0.4 Å or more, to under 3.6 Å, is O–Pr, from 3.44 to 2.67 Å. One further O atom moves by 0.7 Å.", "The crystal's gap in r²SCAN is 3.81 eV, and the vacancy leaves 2.0 electrons in it, about 2.7 eV above the valence band.", "A learned potential (PET-OMat) gave DFT its first guesses, and found no other low minimum by pushing the atoms around this vacancy. From the undistorted crystal, DFT reached the same energy. Also relaxed: O2, 0.73 eV higher (its largest move is O's 0.48 Å, its shortest new contact is O–Pr at 2.85 Å and its highest filled level lies about 2.8 eV above the valence band). A further site was relaxed only with that potential, which puts O1 higher, though it can misrank them."]}, "run_times": {"this_property": ["The learned potential PET-OMat, relaxations of a supercell with a vacancy (83 atoms, 3 defect positions): 3.3 min on 16 vCPUs (AMD EPYC).", "Our DFT code, r²SCAN relaxation in a fixed cell, 5 runs (2×2×2 k-mesh): from 36 s (84 atoms, 6 steps) to 94 s (83 atoms, 11 steps) on 16 vCPUs (AMD EPYC), summing to 4.9 min.", "Our DFT code, r²SCAN single point, 11 runs (83 atoms): from 24 s (2×2×2 k-mesh) to 62 s (3×3×3 k-mesh) on 16 vCPUs (AMD EPYC), summing to 9.0 min.", "Our DFT code, r²SCAN single point, 2 runs (28 atoms): 14 s (24 k-points) and 30 s (81 k-points) on 4 vCPUs (AMD EPYC).", "Together these used 4.6 vCPU-hours.", "Its runs, timed or not, include those on the perfect crystal, but not any shared ones behind its element's energy."]}}